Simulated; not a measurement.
{"formula": "C10H24AlNO", "space_group": "P-1", "property": "Bader charges", "method": {"name": "r²SCAN+rVV10, with Bader's analysis of the density", "program": "our DFT code", "known_error": "In our tests on over 100 crystals, our DFT code's and VASP's mean charges of an element differed by 0.01 e in the median, and by about 0.3 e at most, in perchlorates, where our DFT code's match a calculation with all the electrons."}, "notes": ["Sites are numbered by element in the order of the structure's list, and are given only where an element's atoms differ by 0.05 e or more.", "A Bader charge is not an oxidation state: in a salt it's usually smaller, and in an alloy it also counts how the atoms share the space.", "Our own script averages the atoms' charges, and gives any maximum of the density on a bond between two like atoms of a non-metal or metalloid to those atoms.", "The remaining notes are on the crystal's structure and ground state.", "In a crystal of molecules, the gap in r²SCAN+rVV10 was typically 35 to 45% narrower than by G₀W₀ in our tests."], "caution": "The crystal's structure or ground state is in some doubt; see the notes after the results.", "structure": {"cell": {"a": 8.448, "b": 8.864, "c": 9.529, "alpha": 69.25, "beta": 77.39, "gamma": 61.52}, "sites": [["N", "2i", -0.0198, 0.2755, 0.0525], ["H", "2i", 0.1152, 0.1437, 0.4979], ["H", "2i", 0.1473, 0.7775, 0.7292], ["H", "2i", 0.0648, 0.4027, 0.5988], ["H", "2i", 0.2019, 0.5487, 0.8298], ["H", "2i", 0.2863, -0.0713, 0.5768], ["H", "2i", 0.1998, 0.4626, 0.3172], ["H", "2i", 0.1528, 0.3543, 0.7695], ["H", "2i", 0.1166, 0.3753, 0.121], ["H", "2i", 0.1711, 0.1454, 0.2206], ["H", "2i", 0.291, 0.664, 0.8832], ["H", "2i", 0.144, 0.663, 0.4815], ["H", "2i", 0.321, 0.4929, 0.1419], ["H", "2i", 0.3401, 0.1104, 0.4861], ["H", "2i", 0.2563, 0.2069, 0.0307], ["H", "2i", 0.2985, 0.3261, 0.6065], ["H", "2i", 0.1956, 0.8488, 0.4092], ["H", "2i", 0.4305, 0.8531, 0.806], ["H", "2i", 0.3876, 0.0185, 0.89], ["H", "2i", 0.4271, 0.4191, 0.3102], ["H", "2i", 0.4324, 0.7251, 0.0471], ["H", "2i", 0.3781, 0.8844, 0.1414], ["H", "2i", 0.3707, 0.6287, 0.4531], ["H", "2i", 0.4976, 1.0256, 0.7094], ["H", "2i", 0.4737, 0.3414, 0.7801], ["Al", "2i", 0.0087, 0.8859, 0.1575], ["C", "2i", 0.1736, 0.6777, 0.8408], ["C", "2i", 0.2374, 0.0721, 0.5598], ["C", "2i", 0.2109, 0.114, 0.7085], ["C", "2i", 0.179, 0.3102, 0.6694], ["C", "2i", 0.1409, 0.2472, 0.1101], ["C", "2i", 0.2475, 0.7043, 0.2452], ["C", "2i", 0.2997, 0.5102, 0.2538], ["C", "2i", 0.2373, 0.7126, 0.4056], ["C", "2i", 0.3902, 0.996, 0.7839], ["C", "2i", 0.4032, 0.7468, 0.1577], ["O", "2i", 0.013, 0.106, 0.0357]], "relaxed_in": "r²SCAN+rVV10", "starting_structure": "a measured one from the Crystallography Open Database"}, "values": {"mean_charges_e": {"N": -0.59, "H": 0.0, "Al": 2.4, "C": -0.06, "O": -1.15}, "charges_of_unlike_sites_e": {"H1": -0.02, "H2": 0.01, "H3": -0.01, "H4": 0.05, "H5": -0.02, "H6": -0.01, "H7": -0.02, "H8": 0.06, "H9": 0.02, "H10": 0.04, "H11": -0.01, "H12": -0.02, "H13": 0.0, "H14": 0.04, "H15": 0.0, "H16": -0.02, "H17": -0.02, "H18": -0.01, "H19": -0.02, "H20": -0.02, "H21": -0.01, "H22": -0.01, "H23": -0.01, "H24": -0.02, "C1": 0.33, "C2": -0.03, "C3": -0.57, "C4": -0.04, "C5": 0.32, "C6": -0.56, "C7": -0.02, "C8": -0.03, "C9": -0.01, "C10": -0.02}, "mean_basin_volumes_Å3": {"N": 10.5, "H": 6.9, "Al": 5.0, "C": 9.6, "O": 13.5}}, "ground_state": {"method": "r²SCAN+rVV10", "program": "our DFT code", "energy_above_hull_meV_per_atom": 199, "magnetic_order": "none"}, "notes_on_the_results": {"notes": ["The remaining notes are on the crystal's structure and ground state.", "The crystal's relaxation moved far from the starting structure.", "Its volume ends 10% smaller than in the measured structure from which it began. The calculation leaves out thermal and zero-point expansion."]}, "run_times": {"this_property": ["Our DFT code, r²SCAN+rVV10 single point with Bader charges (74 atoms, 80 k-points): 35 s on 16 vCPUs (AMD EPYC)."]}}